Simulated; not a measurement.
{"formula": "SrV2TeO8", "space_group": "C2/m", "property": "spin–orbit splittings at the band edges", "method": {"name": "r²SCAN with spin–orbit coupling", "program": "dft", "known_error": "In our tests on 11 semiconductors with no atom heavier than tellurium, r²SCAN's split-off energies were typically 5% under the measured ones (in Carrier and Wei, arXiv:cond-mat/0403409), while its gaps are usually too narrow, and its spin splittings have had only one test against measurement (Sakano et al., arXiv:1205.3005)."}, "notes": ["The bands, and so the gap, were made self-consistent with spin–orbit coupling, with no atom moved.", "The crystal has an inversion, which with time reversal keeps every level twofold, so no band's spins are split.", "Coordinates of k are in the reciprocal axes of the conventional cell.", "The remaining notes are on the crystal's structure and ground state.", "The gap in r²SCAN is typically 20 to 30% too narrow, by our tests."], "caution": "The crystal's structure or ground state is in some doubt; see the notes after the results.", "values": {"r²SCAN_gap_without_the_coupling_eV": 1.82, "r²SCAN_gap_with_the_coupling_eV": 1.79, "valence_top_at": "Γ", "conduction_bottom_at": "zone-boundary point k = (1, 0, 0)", "valence_spin_splitting_meV": 0, "valence_spin_splitting_coefficient_α_eV_Å": 0, "conduction_spin_splitting_meV": 0, "conduction_spin_splitting_coefficient_α_eV_Å": 0}, "structure": {"cell": {"a": 8.666, "b": 5.786, "c": 7.491, "beta": 91.66}, "sites": [["Sr", "2a", 0, 0, 0], ["V", "4i", 0.3701, 0, 0.7271], ["Te", "2c", 0, 0, 0.5], ["O", "4i", 0.2409, 0, 0.5507], ["O", "4i", 0.284, 0, 0.9199], ["O", "8j", 0.0189, 0.2463, 0.2851]], "relaxed_in": "r²SCAN", "starting_structure": "a calculated one from the Alexandria database"}, "ground_state": {"method": "r²SCAN", "program": "dft", "energy_above_hull_meV_per_atom": 60, "magnetic_order": "none"}, "notes_on_the_results": {"notes": ["Without the coupling, neither edge is a threefold level that lies clear of the other bands, so no split-off energy is given.", "The remaining notes are on the crystal's structure and ground state.", "The crystal lies 60 meV per atom above another structure of this formula, in space group P-1."]}, "run_times": {"this_property": ["r²SCAN+SOC single point with band energies (12 atoms, 48 k-points, with a search for the band edges over many further k-points): 9 s on 16 vCPUs (AMD EPYC)."]}}